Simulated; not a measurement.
{"formula": "Mg2NbNi9", "space_group": "P4/mmm", "property": "relaxed structure and formation energy", "method": {"name": "r²SCAN", "program": "dft", "known_error": "On magnetic metals in our tests, it missed measured formation enthalpies by 0.08 eV per atom and volumes by 2% on average. Its competing phases and elements may have used any of our builds. Put on one zero, their energies agreed within 0.13 meV per atom in nine of ten, but about one magnetic run in fifty ended in another state."}, "notes": ["A learned potential took the relaxation's first steps, and DFT finished it. No distortion of lower symmetry was looked for, except any that an order of spins or orbitals brings, so the crystal may be unstable against one.", "The hull is built from a list of measured and predicted phases of these elements, in the same method. Most of those were relaxed by a learned potential and then loosely by DFT, which in a few left the potential's cell as it was.", "In our tests the cohesive energies of 22 transition metals missed by 0.4 eV per atom on average, and a compound carries its elements' errors in proportion.", "The states at the Fermi level are averaged over about 0.1 eV.", "A label such as Ni1 counts that element's sites, in the structure's order.", "The formation energy is relative to hcp Mg, bcc Nb and ferromagnetic fcc Ni.", "Our list of phases has no other structure of this formula, so none was compared.", "r²SCAN can give a metal moments that are too large, or that the real one lacks, and can choose the wrong order."], "caution": "Some of these results are doubtful; see the notes after them.", "values": {"formation_energy_eV_per_atom": -0.139, "energy_above_hull_meV_per_atom": 39, "cohesive_energy_eV_per_atom": 4.45, "band_gap_eV": 0.0, "states_at_fermi_level_per_eV_per_atom": 0.46, "unenhanced_sommerfeld_coefficient_mJ_per_K2_per_mol_of_atoms": 1.09, "density_g_per_cm3": 7.84, "volume_Å3_per_atom": 11.81, "magnetic_order": "ferromagnetic", "kind_of_order_is_decided_in_this_method": false, "net_moment_μB_per_formula_unit": 2.22, "dimensions_of_bonding": 3, "is_polar": false, "nearest_neighbours_Å": {"Mg–Ni": 2.54, "Nb–Ni": 2.54, "Ni–Ni": 2.54}, "neighbours": {"Mg": "12 Ni (4 at 2.54, 4 at 2.56 and 4 at 2.57 Å) [cuboctahedron]", "Nb": "12 Ni (8 at 2.54 and 4 at 2.56 Å) [cuboctahedron]", "Ni1": "8 Ni at 2.54 Å and 4 Nb at 2.56 Å [cuboctahedron]", "Ni2": "4 Mg at 2.54 Å and 8 Ni at 2.56 Å [cuboctahedron]", "Ni3": "8 Ni at 2.56 Å and 4 Mg at 2.56 Å [cuboctahedron]", "Ni4": "2 Nb at 2.54 Å, 8 Ni (2 at 2.54 and 6 at 2.56 Å) and 2 Mg at 2.57 Å [cuboctahedron]"}, "shortest_distances_of_other_pairs_Å": {"Mg–Mg": 3.58, "Mg–Nb": 3.62, "Nb–Nb": 3.62}, "lowest_mixture_of_other_formulas": [{"formula": "MgNi2", "space_group": "P6_3/mmc", "share_of_atoms": 0.5, "formation_energy_eV_per_atom": -0.167, "structure_is_from": "the Materials Project"}, {"formula": "NbNi3", "space_group": "Pmmn", "share_of_atoms": 0.333, "formation_energy_eV_per_atom": -0.281, "structure_is_from": "the Materials Project"}, {"formula": "Ni", "share_of_atoms": 0.167}], "energy_above_that_mixture_meV_per_atom": 39}, "structure": {"cell": {"a": 3.622, "c": 10.807}, "sites": [["Mg", "2g", 0, 0, 0.3346], ["Nb", "1a", 0, 0, 0], ["Ni", "1c", 0.5, 0.5, 0], ["Ni", "2e", 0, 0.5, 0.5], ["Ni", "2h", 0.5, 0.5, 0.3331], ["Ni", "4i", 0, 0.5, 0.1654]], "relaxed_in": "r²SCAN", "before_relaxation": {"source": "a guess, made by putting other elements into a structure that a learned potential had relaxed, and scaling its cell", "space_group": "P4/mmm", "cell": {"a": 3.636, "c": 10.914}, "sites": [["Mg", "2g", 0, 0, 0.3302], ["Nb", "1a", 0, 0, 0], ["Ni", "1c", 0.5, 0.5, 0], ["Ni", "2e", 0, 0.5, 0.5], ["Ni", "2h", 0.5, 0.5, 0.33], ["Ni", "4i", 0, 0.5, 0.1565]]}}, "notes_on_the_results": {"notes": ["The magnetic order is undecided, since the lowest states are too close to rank with confidence."]}, "run_times": {"relaxation_and_ground_state": ["The learned potential PET-OMat, first guess at the structure, which DFT may not use (12 atoms): 8 s on 4 vCPUs (Intel Xeon).", "r²SCAN single point, 7 runs (12 atoms): from 15 s (324 k-points, light settings) to 59 s (324 k-points, spin-polarised, light settings) on 4 vCPUs (Intel Xeon), summing to 4.7 min.", "r²SCAN single point, 12 runs (spin-polarised): from 9 s (12 atoms, 324 k-points, light settings) to 88 s (24 atoms, 200 k-points, light settings) on 16 vCPUs, summing to 7.8 min.", "r²SCAN relaxation (12 atoms, 256 k-points, spin-polarised, 5 steps): 20 s on 16 vCPUs (Intel Xeon).", "r²SCAN single point (24 atoms, 200 k-points, spin-polarised, light settings): 9.9 min on 16 vCPUs (Intel Xeon).", "r²SCAN single point with band energies (12 atoms, 784 k-points, bands at 170 k-points, spin-polarised): 37 s on 16 vCPUs (Intel Xeon).", "Together these used 5.3 vCPU-hours."]}}